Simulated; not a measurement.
{"material": "amorphous Ti₉₂Nb₈ oxide", "family": "optical oxide films and glasses", "design": {"base": "Ti", "second": "Nb", "second_percent": 8, "third": null, "third_percent": 0, "fourth": null, "fourth_percent": 0}, "nominal_atomic_percent": {"Nb": 2.63, "O": 67.11, "Ti": 30.26}, "method": "One cell of this glass, which learned potentials quenched from the melt and DFT then relaxed. One cell's values scatter about the glass's. Springs kept the hot anions from pairing. So fast a quench leaves more disorder than a real glass has, and the composition may really crystallise or unmix. VASP then calculated the cells in r²SCAN+rVV10 at one k-point, without spin. A cell counts as relaxed if no force is over 0.15 eV/Å. A learned potential proposes how the ions follow a strain or a field, and directions in which it slides are pinned. That can leave one cell's modulus a fifth too high. The moduli are Voigt's averages, an upper bound. Neighbours are counted within 1.32 times the cation's usual distance to its three nearest anions, and their means are over the cations. The mean bond length averages each kind of bond's median. The formation energy is from the elements' crystals and molecules, whose runs had their own cutoff and k-meshes, with no correction. The electrons' responses are plain r²SCAN's. The spectrum is of independent electrons on a finer mesh, with the empty bands raised by HSE06's shift. Tauc's line is fitted where α is 30,000 to 200,000 per cm, and no gap is given where it ends well below the cells' lowest transitions. The index is at 633 nm, from ε∞ in a finite field, with that spectrum's dispersion.", "check_against_measurements": {"summary": "Against measurements on dense films and bulk glasses of oxides and oxynitrides, this method's mean error, and its root-mean-square error in a change, were: density 1% low and 5% (45 cases); Young's modulus 18% low and 21% (29 cases); index 1% high and 3% (34 cases); dielectric constant κ 3% low and 37% (76 cases); Tauc gap 13% low and 23% (31 cases, and 1 with no value). Over amorphous materials of all sorts, they were 1% high and 2% for 50 bond lengths, and 1% high and 13% for 53 coordination numbers. No formation energy or thermal conductivity was compared.", "properties": {"density": {"bar": "met", "least_change_taken_as_resolved": "12%"}, "Young's modulus": {"bar": "missed, with an error in a change of 21% (23% among films), against a bar of 11% and 64% for predicting no change", "least_change_taken_as_resolved": "26%"}, "refractive index": {"bar": "missed, with an error in a change of 4.1% among films, against a bar of 3.5% and 19% for predicting no change", "least_change_taken_as_resolved": "7%"}, "dielectric constant κ": {"bar": "missed, with an error in a change of 37% (45% among films), against a bar of 15% and 90% for predicting no change", "least_change_taken_as_resolved": "57%"}, "Tauc gap": {"bar": "missed, with an error in a change of 23%, against a bar of 9% and 39% for predicting no change", "least_change_taken_as_resolved": "26%"}, "mean bond length": {"bar": "missed, with an error in a change of 2.7% among films, against a bar of 2% and 22% for predicting no change", "least_change_taken_as_resolved": "4%"}, "mean coordination number": {"bar": "missed, with an error in a change of 13% (15% among films), against a bar of 10% and 69% for predicting no change", "least_change_taken_as_resolved": "17%"}}}, "atoms_in_the_cell": {"Nb": 2, "O": 67, "Ti": 31}, "density_g_per_cm3": 3.9, "youngs_modulus_gpa": 100.232, "mean_coordination": 5.485, "mean_bond_length_angstrom": 1.932, "formation_energy_ev_per_atom": -3.245, "static_dielectric_constant": 32.622, "refractive_index": 2.411, "tauc_gap_ev": 3.924, "bulk_modulus_gpa": 87.969, "shear_modulus_gpa": 38.254, "electronic_dielectric_constant": 5.447, "hse06_gap_between_levels_at_gamma_ev": 3.965, "failures": [], "structure_from_the_learned_potential": {"cubic_cell_side_angstrom": 10.52, "positions_angstrom": {"Nb": [[9.423, 7.661, 0.58], [6.899, 4.29, 4.846]], "O": [[7.519, 2.32, 0.455], [9.61, 6.562, 2.043], [8.874, 2.121, 8.315], [5.374, 8.457, 9.375], [8.78, 8.18, 5.827], [7.588, 10.497, 7.286], [8.942, 0.162, 5.002], [1.558, 9.208, 8.858], [0.973, 3.779, 8.67], [2.992, 4.64, 10.015], [9.376, 8.98, 8.911], [4.02, 3.652, 7.339], [6.996, 6.039, 5.527], [2.842, 7.237, 9.987], [7.469, 5.829, 0.347], [8.885, 4.023, 1.637], [9.268, 4.655, 7.022], [1.57, 1.447, 9.545], [8.603, 3.673, 4.484], [7.602, 8.098, 10.504], [1.778, 7.032, 4.28], [0.279, 8.995, 0.879], [6.43, 10.014, 4.378], [3.884, 5.287, 2.651], [5.332, 3.328, 0.998], [0.551, 3.847, 3.47], [3.101, 9.791, 0.18], [1.516, 4.383, 5.873], [1.549, 5.604, 1.406], [8.524, 9.532, 1.841], [4.103, 10.281, 8.142], [7.212, 10.453, 9.749], [5.397, 0.372, 0.873], [5.535, 1.869, 3.2], [4.708, 1.252, 5.952], [7.736, 6.541, 8.168], [3.406, 7.874, 7.271], [10.481, 6.91, 7.364], [3.695, 10.295, 3.231], [3.765, 5.761, 5.515], [0.612, 3.15, 1.014], [6.929, 3.432, 6.55], [5.738, 8.62, 1.87], [3.324, 7.705, 2.049], [9.854, 5.998, 4.939], [6.367, 3.866, 9.259], [5.85, 1.417, 8.457], [2.925, 2.827, 4.028], [9.384, 1.409, 2.453], [0.906, 0.876, 3.976], [4.641, 7.851, 4.643], [2.272, 1.698, 7.045], [3.013, 2.668, 1.614], [10.361, 6.583, 9.96], [5.018, 5.874, 10.481], [0.756, 9.173, 5.96], [3.97, 2.398, 9.57], [10.411, 8.835, 3.532], [10.438, 2.348, 6.084], [5.023, 3.812, 4.687], [1.304, 0.613, 1.656], [10.425, 0.299, 7.567], [5.22, 6.004, 7.99], [9.803, 0.745, 10.369], [6.073, 8.649, 6.784], [9.046, 4.372, 9.47], [6.501, 4.453, 2.834]], "Ti": [[5.0, 0.585, 4.271], [10.315, 5.215, 8.633], [7.557, 9.586, 5.703], [2.325, 2.991, 10.426], [10.255, 10.24, 2.427], [5.761, 1.834, 10.339], [5.972, 9.939, 8.256], [6.954, 9.582, 0.967], [1.585, 2.291, 2.881], [4.11, 9.423, 1.743], [4.645, 4.546, 8.972], [3.401, 8.591, 8.972], [0.734, 2.114, 7.802], [7.888, 3.575, 8.107], [8.844, 0.277, 8.822], [4.797, 7.211, 6.398], [8.551, 6.502, 6.574], [4.605, 3.445, 2.78], [3.499, 6.78, 3.779], [3.247, 6.141, 0.847], [3.291, 4.002, 5.661], [0.24, 7.689, 4.852], [9.341, 2.267, 0.94], [6.448, 6.757, 9.592], [7.081, 4.233, 1.075], [0.23, 8.727, 7.745], [10.298, 4.173, 5.258], [4.098, 1.605, 7.613], [0.042, 4.877, 1.996], [1.359, 10.368, 10.491], [0.031, 0.495, 5.543]]}}, "structure_relaxed_by_dft": {"cubic_cell_side_angstrom": 10.529, "positions_angstrom": {"Nb": [[9.403, 7.639, 0.588], [6.914, 4.272, 4.822]], "O": [[7.515, 2.351, 0.443], [9.638, 6.588, 2.082], [8.889, 2.103, 8.307], [5.384, 8.475, 9.389], [8.77, 8.182, 5.842], [7.601, 10.491, 7.298], [8.943, 0.16, 5.013], [1.56, 9.2, 8.877], [0.973, 3.771, 8.688], [3.017, 4.634, 10.034], [9.393, 8.983, 8.936], [4.046, 3.663, 7.353], [7.03, 6.01, 5.517], [2.908, 7.231, 9.989], [7.552, 5.868, 0.342], [8.903, 4.057, 1.61], [9.276, 4.647, 7.032], [1.564, 1.438, 9.567], [8.629, 3.67, 4.471], [7.596, 8.12, 10.518], [1.789, 7.041, 4.282], [0.245, 9.002, 0.871], [6.416, 10.031, 4.383], [3.91, 5.279, 2.653], [5.332, 3.338, 0.986], [0.553, 3.856, 3.465], [3.089, 9.783, 0.183], [1.535, 4.36, 5.865], [1.572, 5.61, 1.415], [8.512, 9.55, 1.843], [4.122, 10.305, 8.158], [7.221, 10.47, 9.753], [5.384, 0.376, 0.85], [5.551, 1.883, 3.196], [4.677, 1.283, 5.938], [7.73, 6.546, 8.177], [3.379, 7.913, 7.266], [10.473, 6.905, 7.408], [3.698, 10.309, 3.228], [3.779, 5.766, 5.541], [0.621, 3.154, 1.017], [6.941, 3.415, 6.533], [5.744, 8.632, 1.87], [3.341, 7.695, 2.058], [9.879, 6.003, 4.977], [6.37, 3.897, 9.256], [5.871, 1.438, 8.446], [2.93, 2.83, 4.018], [9.407, 1.444, 2.441], [0.895, 0.897, 3.985], [4.651, 7.852, 4.654], [2.279, 1.713, 7.067], [3.017, 2.662, 1.608], [10.348, 6.539, 9.999], [5.067, 5.873, 0.004], [0.723, 9.162, 5.961], [3.972, 2.391, 9.577], [10.42, 8.856, 3.523], [10.444, 2.347, 6.107], [5.027, 3.82, 4.673], [1.303, 0.607, 1.654], [10.446, 0.285, 7.58], [5.193, 6.038, 8.017], [9.804, 0.758, 10.383], [6.063, 8.664, 6.793], [9.031, 4.35, 9.463], [6.531, 4.474, 2.819]], "Ti": [[4.995, 0.603, 4.266], [10.315, 5.2, 8.643], [7.548, 9.59, 5.706], [2.323, 2.981, 10.436], [10.24, 10.255, 2.414], [5.757, 1.845, 10.344], [5.984, 9.95, 8.271], [6.946, 9.601, 0.964], [1.574, 2.292, 2.876], [4.105, 9.427, 1.741], [4.645, 4.563, 8.986], [3.405, 8.614, 8.981], [0.734, 2.101, 7.829], [7.888, 3.551, 8.093], [8.855, 0.269, 8.833], [4.777, 7.226, 6.427], [8.554, 6.498, 6.574], [4.583, 3.444, 2.764], [3.515, 6.779, 3.794], [3.267, 6.138, 0.859], [3.317, 3.994, 5.663], [0.237, 7.694, 4.835], [9.339, 2.295, 0.925], [6.467, 6.771, 9.614], [7.075, 4.269, 1.062], [0.233, 8.723, 7.76], [10.316, 4.156, 5.27], [4.112, 1.617, 7.621], [0.048, 4.891, 1.994], [1.338, 10.359, 10.509], [0.028, 0.491, 5.549]]}}, "run_times": ["melt and quench on the learned potential PET-MAD-S 1.6, 6 runs (100 to 101 atoms): 7,692 to 8,752 s each on 4 vCPUs (AMD EPYC).", "r²SCAN+rVV10 relaxation in VASP, 6 runs (100 to 101 atoms): 389 to 8,780 s each on 16 vCPUs (AMD EPYC, Intel Xeon).", "r²SCAN response to a field in VASP, 4 runs (100 to 101 atoms): 1,109 to 1,832 s each on 16 vCPUs (AMD EPYC, Intel Xeon).", "r²SCAN+rVV10 force constants in VASP, 4 runs (100 to 101 atoms): 768 to 2,057 s each on 16 vCPUs (AMD EPYC, Intel Xeon).", "r²SCAN+rVV10 elastic constants in VASP, 6 runs (100 to 101 atoms): 2,105 to 4,364 s each on 16 vCPUs (AMD EPYC, Intel Xeon).", "HSE06 levels in VASP, 4 runs (100 to 101 atoms): 173 to 356 s each on 16 vCPUs (AMD EPYC, Intel Xeon).", "r²SCAN optical spectrum in VASP, 4 runs (100 to 101 atoms): 622 to 1,093 s each on 16 vCPUs (AMD EPYC, Intel Xeon)."]}